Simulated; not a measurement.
{"material": "amorphous SiO₂/largely crystalline HfO₂ with an oxide layer of 75% Dy and 25% Rb", "family": "dipole layers between amorphous silica and largely crystalline hafnia", "design": {"dopant": "Rb", "codopant": "Dy", "share": 75}, "added_cations_1e14_per_cm2": {"Dy": 5.44, "Rb": 1.81}, "method": "Learned potentials made this structure. NEP89 quenched the two films, and PET-MAD relaxed them, and then, with every mass set to 25 u, melted the middle of the stack at 5000 K, held it at 3200 K for 4.5 ps, cooled it to 1400 K in 9 ps and then to 100 K, and relaxed it. r²SCAN in our DFT code at 500 eV (PAW, Γ point, dipole correction) then relaxed it for up to 12 steps, towards 0.12 eV/Å. Atoms tagged 0 stayed where the potentials put them, and those tagged 2 moved as one body. The undoped stacks' and crystalline oxides' values were calculated beforehand in our DFT code, with the same PAW files. A threshold shift is the vacuum step of a blank, which is the same stack with a layer of HfO₂, less this stack's. The learned potential is poor for open 4f shells, so it melted Y in place of Dy, and only the DFT relaxation tells the two apart. There Dy is trivalent, with its 4f electrons held in the core, so their levels are left out of the gap.", "check_against_measurements": "This method missed its check: for six elements, differences between mean shifts were 0.32 V off, where 0.25 was allowed and predicting no change gives 0.44. That supports a large change's direction, and not its size. The other quantities are unchecked. Measured with Dy alone, in other stacks: about −0.25 V from a 1 nm cap, of which an unknown share reached the interface (Van Elshocht et al., Journal of Vacuum Science and Technology B 27, 209, 2009). No measured shift was compared for Rb.", "limits": "There is no silicon channel, gate metal or fixed charge, and the layer was put at the interface by hand. The potentials have no explicit long-range electrostatics. PET-MAD's energies favour large dipoles more than r²SCAN's do, so it probably exaggerates differences between layers. The slab's free faces can set its gap. The melt's height is fixed by an assumed volume for each oxide, which the added thickness mostly repeats.", "note": "This is one small glass. Its step scatters from glass to glass by 0.6 to 1.2 V, depending on the layer, so only the mean of many is a prediction. A state's shares are as our DFT code divides it among the atoms, and another division would give other shares.", "caution": "Some of these results are doubtful; see the notes after them.", "zero_of_the_shifts": "The blank only adds HfO₂ to HfO₂, which should shift nothing, yet its vacuum step lies 0.26 ± 0.05 V from that of the stack with no layer, for an unknown cause. So the zero of these shifts is unsure by about that much, and those from the blank were mostly more negative than the measured ones.", "threshold_shift_of_all_cells_V": {"mean": -0.789, "standard_error": 0.092, "cells": 127, "mean_from_the_stack_with_no_layer": -0.521}, "r2SCAN": {"vacuum_step_hafnia_less_silica_eV": -1.368, "slab_gap_eV": 4.237, "highest_filled_state_shares": {"O": 0.94, "Si": 0.02, "Hf": 0.0, "Rb": 0.01, "Dy": 0.02}, "lowest_empty_state_shares": {"O": 0.39, "Si": 0.0, "Hf": 0.6, "Rb": 0.0, "Dy": 0.01}, "threshold_shift_V": -0.461, "largest_force_left_eV_per_angstrom": 0.108, "dopants": {"Dy": {"effective_coordination_number": 5.03, "oxygen_bond_angstrom": 2.241, "share_of_its_oxygens_on_Si": 0.26, "share_of_its_oxygens_on_Hf": 0.74}, "Rb": {"effective_coordination_number": 5.98, "oxygen_bond_angstrom": 2.937, "share_of_its_oxygens_on_Si": 0.69, "share_of_its_oxygens_on_Hf": 0.38}}, "Si_O_Si_bridges": 45, "oxygens_on_one_Si": 7, "O_O_bonds": 0}, "structure_from_the_learned_potentials": {"cell_angstrom": [10.5, 10.5, 29.0], "elements": "O O Si O O Si O O O O Si Si O Si O O Si Si Si O Si O O O Si Si O O O O Si Si O O O O Si O O O O O Si O Si Si O Si O O O O Si O O O O O O O O Si O Si Si Si O O Si O O O O O Hf O O O O O O Hf Hf Hf Hf O Hf Hf O O O O O O O Hf O Hf O O O O O O Hf O Hf Hf O O Hf O Hf O O O O O Hf Hf Hf O O Hf O O O Hf O O O Hf Hf O O Hf O O O O Hf Hf O O O O O Rb O Dy Dy Dy Rb O O O O Dy O Dy O Dy", "tags": "100111001101111001110010100101000110100000010100001100010110011111110101211221212111122111112222212112211222112221221111111122221112212212112222111111111111111111", "positions_angstrom": [[9.987, 5.486, 10.862], [4.109, 6.675, 7.206], [1.584, 4.051, 7.729], [8.897, 8.974, 11.841], [7.255, 5.79, 10.864], [0.858, 4.574, 10.707], [2.352, 7.379, 5.452], [8.678, 5.124, 7.346], [3.653, 2.186, 9.838], [8.77, 3.359, 9.41], [1.629, 8.667, 6.173], [8.602, 5.189, 11.676], [0.32, 10.386, 11.724], [1.276, 9.326, 9.135], [5.151, 1.347, 11.858], [1.655, 8.47, 7.799], [7.398, 9.168, 8.262], [1.66, 9.456, 11.879], [4.518, 10.332, 11.579], [3.813, 6.033, 13.372], [3.836, 0.393, 6.031], [2.869, 3.189, 7.261], [1.416, 8.569, 13.176], [0.127, 3.354, 7.565], [3.516, 5.227, 12.011], [7.943, 5.652, 5.982], [7.91, 9.407, 5.162], [10.206, 9.592, 9.337], [6.96, 10.434, 7.342], [1.874, 8.616, 10.472], [5.672, 6.67, 7.625], [6.789, 10.482, 5.721], [5.194, 10.15, 5.481], [1.926, 0.32, 9.075], [5.347, 9.177, 12.252], [5.534, 3.272, 6.387], [9.291, 10.02, 10.633], [0.074, 8.82, 5.685], [6.182, 8.06, 8.321], [6.534, 6.389, 6.294], [7.602, 4.289, 5.11], [2.514, 9.981, 5.779], [3.943, 3.288, 6.031], [4.407, 10.203, 9.961], [9.007, 8.393, 5.888], [3.368, 5.586, 14.922], [3.984, 0.674, 7.636], [2.973, 6.073, 6.2], [8.116, 2.613, 7.012], [3.692, 1.853, 5.277], [0.333, 3.054, 11.037], [1.625, 4.492, 9.293], [9.042, 3.619, 7.86], [3.614, 4.779, 5.377], [7.008, 1.477, 5.076], [4.61, 5.816, 10.911], [8.846, 6.849, 5.335], [1.946, 5.282, 11.67], [8.437, 3.582, 11.893], [8.65, 8.45, 7.486], [5.913, 5.393, 8.594], [3.476, 0.732, 9.125], [8.865, 1.121, 10.823], [9.259, 2.657, 10.802], [4.625, 2.643, 11.04], [5.901, 5.122, 10.176], [8.475, 6.024, 13.044], [5.861, 3.528, 10.448], [7.038, 2.917, 5.846], [7.781, 9.56, 9.777], [1.665, 5.462, 6.951], [2.549, 4.213, 14.811], [0.411, 5.969, 23.917], [9.768, 7.62, 15.156], [3.129, 4.098, 19.579], [8.051, 7.71, 21.908], [5.33, 0.715, 22.103], [8.986, 3.917, 18.268], [8.095, 2.458, 23.863], [1.554, 2.684, 19.977], [0.405, 2.469, 23.922], [5.264, 9.421, 18.568], [2.806, 7.683, 19.733], [0.815, 7.362, 16.592], [7.98, 8.596, 16.052], [0.404, 9.472, 23.924], [6.803, 4.21, 23.49], [8.575, 7.744, 19.581], [1.308, 7.577, 18.548], [1.133, 9.277, 16.031], [3.771, 9.495, 20.223], [5.342, 4.399, 18.642], [8.051, 4.208, 21.905], [8.095, 9.455, 23.869], [5.33, 4.215, 22.1], [1.553, 7.72, 23.494], [0.08, 0.717, 22.106], [2.709, 0.958, 19.768], [2.801, 7.726, 21.907], [4.156, 2.445, 20.263], [6.777, 2.108, 19.282], [8.051, 0.707, 21.91], [5.33, 7.718, 22.102], [9.3, 2.444, 20.362], [5.208, 2.431, 17.998], [0.078, 7.72, 22.107], [4.215, 2.465, 22.389], [6.801, 7.71, 23.493], [8.958, 0.7, 18.077], [3.884, 3.632, 12.089], [1.551, 0.72, 23.497], [8.1, 5.954, 23.863], [9.466, 2.464, 22.392], [7.047, 6.527, 19.17], [5.654, 2.463, 23.917], [2.846, 9.471, 23.868], [6.948, 9.477, 19.564], [3.246, 3.063, 17.785], [10.416, 4.045, 19.648], [0.158, 0.094, 17.144], [8.931, 5.649, 15.078], [0.076, 5.44, 16.222], [1.46, 4.828, 18.64], [8.16, 0.687, 19.828], [2.802, 4.218, 21.904], [2.851, 5.97, 23.858], [2.849, 2.473, 23.866], [9.468, 5.964, 22.391], [2.497, 6.741, 15.687], [4.267, 0.606, 18.248], [3.686, 5.958, 20.261], [9.464, 9.467, 22.395], [6.8, 0.71, 23.494], [9.248, 8.193, 17.748], [5.658, 5.963, 23.914], [4.218, 5.966, 22.386], [9.484, 5.865, 20.242], [0.08, 4.214, 22.106], [7.511, 6.482, 16.137], [9.367, 9.494, 20.337], [1.556, 4.217, 23.492], [4.214, 9.467, 22.393], [5.653, 9.463, 23.921], [2.801, 0.724, 21.911], [6.143, 8.795, 16.889], [6.302, 2.217, 16.451], [7.547, 8.623, 14.138], [3.723, 9.131, 14.769], [4.197, 7.746, 18.304], [9.97, 9.346, 13.789], [1.488, 3.73, 16.555], [8.483, 2.379, 16.631], [5.962, 3.347, 14.052], [2.992, 10.394, 12.147], [4.753, 5.403, 15.71], [9.064, 10.316, 15.657], [1.379, 0.056, 18.725], [7.298, 4.357, 19.741], [0.32, 1.928, 16.456], [5.682, 6.321, 17.374], [8.532, 3.759, 15.029], [7.078, 7.966, 12.21]]}, "structure_after_r2SCAN": {"cell_angstrom": [10.5, 10.5, 29.0], "elements": "O O Si O O Si O O O O Si Si O Si O O Si Si Si O Si O O O Si Si O O O O Si Si O O O O Si O O O O O Si O Si Si O Si O O O O Si O O O O O O O O Si O Si Si Si O O Si O O O O O Hf O O O O O O Hf Hf Hf Hf O Hf Hf O O O O O O O Hf O Hf O O O O O O Hf O Hf Hf O O Hf O Hf O O O O O Hf Hf Hf O O Hf O O O Hf O O O Hf Hf O O Hf O O O O Hf Hf O O O O O Rb O Dy Dy Dy Rb O O O O Dy O Dy O Dy", "tags": "100111001101111001110010100101000110100000010100001100010110011111110101211221212111122111112222212112211222112221221111111122221112212212112222111111111111111111", "positions_angstrom": [[10.018, 5.375, 10.92], [4.109, 6.675, 7.206], [1.584, 4.051, 7.729], [8.816, 8.858, 11.891], [7.274, 5.656, 10.908], [0.895, 4.475, 10.724], [2.352, 7.379, 5.452], [8.678, 5.124, 7.346], [3.663, 2.086, 9.858], [8.791, 3.291, 9.408], [1.629, 8.667, 6.173], [8.624, 5.04, 11.708], [0.322, 10.156, 11.824], [1.292, 9.243, 9.179], [5.209, 1.194, 11.807], [1.655, 8.47, 7.799], [7.398, 9.168, 8.262], [1.696, 9.273, 11.923], [4.547, 10.182, 11.565], [3.856, 5.788, 13.475], [3.836, 0.393, 6.031], [2.869, 3.189, 7.261], [1.482, 8.334, 13.196], [0.127, 3.354, 7.565], [3.571, 5.043, 12.078], [7.943, 5.652, 5.982], [7.91, 9.407, 5.162], [10.224, 9.446, 9.414], [6.96, 10.434, 7.342], [1.916, 8.494, 10.483], [5.672, 6.67, 7.625], [6.789, 10.482, 5.721], [5.194, 10.15, 5.481], [1.925, 0.246, 9.124], [5.403, 9.048, 12.255], [5.534, 3.272, 6.387], [9.278, 9.892, 10.677], [0.074, 8.82, 5.685], [6.182, 8.06, 8.321], [6.534, 6.389, 6.294], [7.602, 4.289, 5.11], [2.514, 9.981, 5.779], [3.943, 3.288, 6.031], [4.396, 10.074, 9.947], [9.007, 8.393, 5.888], [3.534, 5.227, 15.026], [3.984, 0.674, 7.636], [2.973, 6.073, 6.2], [8.116, 2.613, 7.012], [3.692, 1.853, 5.277], [0.378, 2.946, 11.006], [1.641, 4.476, 9.3], [9.042, 3.619, 7.86], [3.614, 4.779, 5.377], [7.008, 1.477, 5.076], [4.628, 5.683, 10.964], [8.846, 6.849, 5.335], [1.998, 5.087, 11.737], [8.474, 3.432, 11.895], [8.65, 8.45, 7.486], [5.913, 5.393, 8.594], [3.48, 0.64, 9.133], [8.951, 1.013, 10.843], [9.304, 2.549, 10.777], [4.683, 2.515, 11.024], [5.911, 5.034, 10.17], [8.517, 5.8, 13.12], [5.879, 3.428, 10.383], [7.038, 2.917, 5.846], [7.799, 9.541, 9.77], [1.665, 5.462, 6.951], [2.728, 3.847, 14.921], [0.481, 5.549, 24.061], [9.893, 7.271, 15.241], [3.234, 3.676, 19.685], [8.121, 7.291, 22.052], [5.401, 0.295, 22.247], [9.129, 3.48, 18.375], [8.166, 2.039, 24.007], [1.663, 2.253, 20.082], [0.476, 2.05, 24.066], [5.39, 9.009, 18.696], [2.94, 7.266, 19.864], [0.943, 6.972, 16.709], [8.121, 8.214, 16.179], [0.474, 9.052, 24.068], [6.874, 3.79, 23.634], [8.7, 7.337, 19.703], [1.462, 7.135, 18.664], [1.284, 8.878, 16.173], [3.896, 9.081, 20.36], [5.507, 3.998, 18.742], [8.122, 3.788, 22.049], [8.166, 9.036, 24.013], [5.401, 3.795, 22.244], [1.624, 7.301, 23.638], [0.151, 0.297, 22.25], [2.834, 0.52, 19.914], [2.871, 7.306, 22.052], [4.25, 2.033, 20.389], [6.886, 1.684, 19.427], [8.121, 0.287, 22.054], [5.401, 7.298, 22.246], [9.38, 2.041, 20.5], [5.35, 2.023, 18.125], [0.149, 7.3, 22.252], [4.286, 2.046, 22.533], [6.872, 7.291, 23.637], [9.097, 0.307, 18.208], [3.986, 3.464, 12.137], [1.622, 0.3, 23.642], [8.171, 5.535, 24.007], [9.537, 2.045, 22.536], [7.205, 6.108, 19.253], [5.725, 2.043, 24.061], [2.917, 9.052, 24.012], [7.074, 9.053, 19.685], [3.394, 2.705, 17.876], [10.532, 3.616, 19.779], [0.301, -0.303, 17.28], [9.056, 5.299, 15.134], [0.203, 5.071, 16.283], [1.557, 4.403, 18.757], [8.286, 0.278, 19.956], [2.872, 3.798, 22.048], [2.922, 5.55, 24.002], [2.919, 2.053, 24.01], [9.539, 5.544, 22.535], [2.668, 6.339, 15.869], [4.396, 0.199, 18.382], [3.772, 5.529, 20.398], [9.535, 9.047, 22.539], [6.87, 0.29, 23.639], [9.392, 7.81, 17.874], [5.728, 5.544, 24.058], [4.289, 5.547, 22.53], [9.577, 5.432, 20.378], [0.151, 3.795, 22.25], [7.672, 6.115, 16.25], [9.474, 9.083, 20.479], [1.626, 3.798, 23.636], [4.284, 9.047, 22.537], [5.724, 9.043, 24.065], [2.872, 0.304, 22.055], [6.282, 8.4, 17.022], [6.46, 1.83, 16.587], [7.642, 8.311, 14.262], [3.784, 8.771, 14.782], [4.359, 7.314, 18.467], [10.002, 9.008, 13.836], [1.624, 3.37, 16.658], [8.646, 1.978, 16.712], [6.093, 2.89, 14.107], [3.034, 10.212, 12.185], [4.971, 5.057, 15.717], [9.213, 9.948, 15.778], [1.506, -0.382, 18.88], [7.45, 3.935, 19.863], [0.489, 1.536, 16.615], [5.826, 5.916, 17.48], [8.669, 3.406, 15.119], [7.075, 7.769, 12.334]]}, "notes_on_the_results": {"known_limit": "Where our DFT code holds a lanthanide's 4f shell in the core, it uses pslibrary's PAW files with an added f projector. That projector was set by agreement with VASP, so a repeat in VASP isn't wholly independent. "}, "run_times": ["melt and quench of 2 cells with the learned potential PET-MAD, 64 runs (162 atoms): 2,013 to 7,165 s each on 4 vCPUs (AMD EPYC, Intel Xeon).", "r²SCAN relaxation in our DFT code, 127 runs (162 atoms): 134 to 1,082 s each on 16 vCPUs (AMD EPYC, Intel Xeon).", "HSE06 single point in our DFT code, 4 runs (162 atoms): 441 to 840 s each on 16 vCPUs (AMD EPYC, Intel Xeon)."]}